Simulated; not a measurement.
{"material": "P6₃/mmc Zr(0001) on Fm-3m Ca(111)", "family": "joints between two conductors", "design": {"substrate": "Ca", "film": "Zr", "fit": 1}, "method": "One abrupt interface between two stoichiometric slabs in vacuum, at 0 K, with the film strained to the substrate. Indices are on the axes of each space group's standard setting. Each crystal was relaxed beforehand in r²SCAN+rVV10 in VASP. The learned potential PET-MAD ranked its faces and endings, and with D3 chose the arrangement, and but for magnetic metals and some other magnets set the film's thinning and inner displacements and each slab's far face, which DFT holds as they are. r²SCAN+rVV10 in our DFT code (PAW, 480 eV, dipole correction) relaxed up to 6 Å on each side of the interface, and the same atoms of each slab alone, for up to three pairs of endings. The values are those of the pair with the highest work of separation less the cost of its two cuts, which is the potential's less what the bare slabs gain in DFT.", "check_against_measurements": {"summary": "The works were compared with published values for 30 pairs. The 6 pairs of solid elements, whose values rest on estimated surface energies, were 0.27 J/m² off (root mean square), but the 24 of a metal on a carbide, nitride or boride, mostly measured as liquid drops and then raised by 28% (the median by which the solid metals' calculated surface energies exceed their liquids' measured surface tensions), were 1.3 J/m² too high on average, and their differences hardly beat predicting none (1.15 against 1.26 J/m²). The work functions of 41 faces, nearly all of elements, were 0.31 eV off, and 0.11 eV too low on average. Works between other compounds, and the distance, are unchecked. About a fifth of the library was added after this comparison: most of its magnets, ordered alloys and semimetals, every crystal of over 24 atoms, and those with Pr, Nd or a noble gas.", "properties": {"work of separation": {"bar": "missed, with an error in a change of 1.18 J/m², against a bar of 0.45 and 1.44 for predicting no change", "least_change_taken_as_resolved": "1.45 J/m²"}, "contact potential": {"bar": "missed, with an error in a change of 0.41 eV, against a bar of 0.30 and 0.82 for predicting no change", "least_change_taken_as_resolved": "0.45 eV"}}}, "warnings": ["Nothing tests how far the two crystals would react in time, or whether this interface could be grown. Other faces, endings or oxygen contents can give very different values."], "substrate": {"formula": "Ca", "space_group": "Fm-3m", "lattice_lengths_A": [5.555, 5.555, 5.555], "face": "(111)", "cells_in_the_ending": 1, "outer_planes_before_relaxing": "Ca, Ca at 3.2 Å", "bare_work_function_eV": 3.13}, "film": {"formula": "Zr", "space_group": "P6_3/mmc", "lattice_lengths_A": [3.236, 3.236, 5.14], "face": "(0001)", "cells_in_the_ending": 1, "outer_planes_before_relaxing": "Zr, Zr at 2.6 Å", "note": "The lattice lengths are the unstrained crystal's, and the bare levels the strained film's.", "bare_work_function_eV": 4.37}, "fit": "13 cells of Zr(0001) on 9 of Ca(111), with [2-750] along [10-1], in 120.3 Å² and 101 atoms; the film is strained by +1.0% and +1.0% in the plane and −0.6% along its normal", "values": {"work_of_separation_J_per_m2": 1.9, "shortest_distance_across_A": 3.17, "contact_potential_eV": 1.25}, "standard_errors": {}, "definitions": {"work_of_separation_J_per_m2": "The energy to part the interface into two relaxed slabs, with the film still strained.", "shortest_distance_across_A": "The shortest distance between an atom of the substrate and one of the film.", "contact_potential_eV": "The film's work function less the substrate's, on the bare faces that join."}, "search": ["the learned potential PET-MAD, with D3's dispersion, relaxed 32 placings, and has a work of separation of 1.96 J/m² for this one", "Zr ends, before relaxing and in one cell of its face, in Zr, Zr at 2.6 Å"], "other_endings": [], "bonding": "shortest distance across 3.17 Å (Zr–Ca, the film's atom first); contacts within 1.17 times their covalent radii and 0.7 Å of both atoms' shortest: Zr–Ca 18.3 per nm² at 3.17–3.91 Å", "structure": {"cell_A": [[11.784, 0.0, 0.0], [-5.892, 10.205, 0.0], [0.0, 0.0, 35.84]], "symbols": "Ca Ca Ca Ca Ca Ca Ca Ca Ca Ca Ca Ca Ca Ca Ca Ca Ca Ca Ca Ca Ca Ca Ca Ca Ca Ca Ca Ca Ca Ca Ca Ca Ca Ca Ca Ca Zr Zr Zr Zr Zr Zr Zr Zr Zr Zr Zr Zr Zr Zr Zr Zr Zr Zr Zr Zr Zr Zr Zr Zr Zr Zr Zr Zr Zr Zr Zr Zr Zr Zr Zr Zr Zr Zr Zr Zr Zr Zr Zr Zr Zr Zr Zr Zr Zr Zr Zr Zr Zr Zr Zr Zr Zr Zr Zr Zr Zr Zr Zr Zr Zr", "substrate_atoms": 36, "positions_from_the_learned_potential_A": [[-1.97, 3.41, 6.61], [1.97, 1.14, 9.75], [0.01, 2.26, 12.95], [5.84, 10.15, 16.19], [-3.93, 6.82, 6.61], [0.0, 4.54, 9.75], [-1.97, 5.65, 12.95], [-1.93, 3.34, 16.17], [-0.0, 0.01, 6.61], [-1.96, 7.94, 9.75], [-3.93, 9.07, 12.94], [-3.9, 6.84, 16.19], [1.96, 3.41, 6.61], [5.89, 1.14, 9.75], [3.94, 2.27, 12.95], [3.83, 0.06, 16.18], [-0.0, 6.82, 6.61], [3.93, 4.54, 9.75], [1.97, 5.67, 12.95], [1.96, 3.43, 16.17], [3.93, 0.01, 6.61], [1.97, 7.94, 9.75], [-0.02, 9.07, 12.95], [-0.06, 6.77, 16.17], [5.89, 3.41, 6.61], [9.82, 1.14, 9.75], [7.86, 2.24, 12.95], [1.91, 10.09, 16.17], [3.93, 6.82, 6.61], [7.86, 4.54, 9.75], [5.9, 5.66, 12.95], [5.97, 3.44, 16.17], [7.85, 0.01, 6.61], [5.89, 7.94, 9.75], [3.92, 9.06, 12.95], [3.94, 6.76, 16.19], [5.55, 2.88, 29.23], [6.01, 1.05, 26.81], [5.56, 2.88, 24.22], [6.01, 1.05, 21.69], [5.49, 2.82, 19.25], [3.28, 5.23, 29.23], [3.74, 3.4, 26.81], [3.29, 5.23, 24.22], [3.72, 3.39, 21.66], [3.25, 5.17, 19.13], [2.38, 2.09, 29.23], [2.84, 0.26, 26.81], [2.38, 2.09, 24.22], [2.84, 0.23, 21.64], [2.38, 2.02, 19.16], [1.02, 7.59, 29.23], [1.48, 5.76, 26.81], [1.02, 7.59, 24.22], [1.47, 5.76, 21.62], [1.11, 7.61, 19.15], [0.11, 4.45, 29.23], [0.57, 2.62, 26.81], [0.12, 4.45, 24.22], [0.57, 2.64, 21.63], [0.1, 4.47, 19.07], [10.99, 1.31, 29.23], [5.56, 9.68, 26.81], [10.99, 1.31, 24.22], [5.58, 9.7, 21.61], [10.97, 1.39, 19.14], [-1.25, 9.94, 29.23], [-0.79, 8.11, 26.81], [-1.24, 9.94, 24.22], [-0.76, 8.09, 21.65], [-1.16, 9.9, 19.22], [-2.16, 6.8, 29.23], [-1.7, 4.97, 26.81], [-2.15, 6.8, 24.22], [-1.7, 4.97, 21.63], [-2.1, 6.8, 19.13], [8.72, 3.66, 29.23], [9.18, 1.83, 26.81], [8.73, 3.66, 24.22], [9.19, 1.87, 21.66], [8.65, 3.73, 19.18], [7.81, 0.52, 29.23], [2.38, 8.9, 26.81], [7.82, 0.52, 24.22], [2.41, 8.91, 21.65], [7.83, 0.59, 19.26], [-4.42, 9.16, 29.23], [-3.96, 7.33, 26.81], [-4.42, 9.16, 24.22], [-3.97, 7.32, 21.6], [-4.38, 9.14, 19.08], [6.46, 6.02, 29.23], [6.92, 4.19, 26.81], [6.46, 6.02, 24.22], [6.88, 4.21, 21.65], [6.38, 5.99, 19.1], [4.19, 8.37, 29.23], [4.65, 6.54, 26.81], [4.2, 8.37, 24.22], [4.63, 6.56, 21.61], [4.19, 8.45, 19.11]], "relaxed_positions_A": [[-1.97, 3.41, 6.61], [1.97, 1.14, 9.75], [0.02, 2.25, 12.96], [5.85, 10.16, 16.22], [-3.93, 6.82, 6.61], [0.0, 4.54, 9.75], [-1.97, 5.64, 12.96], [-1.92, 3.33, 16.21], [-0.0, 0.01, 6.61], [-1.96, 7.94, 9.75], [-3.93, 9.07, 12.95], [-3.9, 6.81, 16.22], [1.96, 3.41, 6.61], [5.89, 1.14, 9.75], [3.94, 2.28, 12.95], [3.86, 0.06, 16.21], [-0.0, 6.82, 6.61], [3.93, 4.54, 9.75], [1.96, 5.67, 12.96], [1.98, 3.42, 16.21], [3.93, 0.01, 6.61], [1.97, 7.94, 9.75], [-0.02, 9.06, 12.95], [-0.06, 6.78, 16.21], [5.89, 3.41, 6.61], [9.82, 1.14, 9.75], [7.87, 2.24, 12.95], [1.91, 10.11, 16.2], [3.93, 6.82, 6.61], [7.86, 4.54, 9.75], [5.9, 5.67, 12.95], [5.98, 3.42, 16.2], [7.85, 0.01, 6.61], [5.89, 7.94, 9.75], [3.92, 9.06, 12.95], [3.93, 6.76, 16.22], [5.53, 2.87, 29.25], [5.99, 1.04, 26.84], [5.54, 2.87, 24.24], [6.01, 1.04, 21.71], [5.49, 2.83, 19.28], [3.26, 5.23, 29.25], [3.72, 3.4, 26.84], [3.27, 5.23, 24.24], [3.71, 3.39, 21.68], [3.25, 5.18, 19.21], [2.36, 2.09, 29.25], [2.82, 0.26, 26.84], [2.36, 2.09, 24.24], [2.84, 0.22, 21.66], [2.37, 2.03, 19.22], [1.0, 7.58, 29.25], [1.46, 5.75, 26.84], [1.0, 7.58, 24.24], [1.47, 5.76, 21.66], [1.11, 7.61, 19.21], [0.09, 4.44, 29.25], [0.55, 2.61, 26.84], [0.1, 4.44, 24.24], [0.57, 2.63, 21.66], [0.11, 4.47, 19.16], [10.97, 1.3, 29.25], [5.54, 9.68, 26.84], [10.97, 1.3, 24.24], [5.58, 9.7, 21.64], [10.97, 1.39, 19.21], [-1.27, 9.94, 29.25], [-0.81, 8.11, 26.84], [-1.26, 9.94, 24.24], [-0.77, 8.09, 21.68], [-1.16, 9.9, 19.27], [-2.18, 6.8, 29.25], [-1.71, 4.97, 26.84], [-2.17, 6.8, 24.24], [-1.7, 4.97, 21.66], [-2.1, 6.8, 19.2], [8.7, 3.66, 29.25], [9.16, 1.83, 26.84], [8.71, 3.66, 24.24], [9.19, 1.87, 21.68], [8.66, 3.73, 19.24], [7.79, 0.52, 29.25], [2.36, 8.89, 26.84], [7.8, 0.52, 24.24], [2.41, 8.92, 21.67], [7.83, 0.6, 19.29], [-4.44, 9.15, 29.25], [-3.98, 7.32, 26.84], [-4.43, 9.15, 24.24], [-3.98, 7.31, 21.63], [-4.38, 9.14, 19.16], [6.44, 6.01, 29.25], [6.9, 4.18, 26.84], [6.44, 6.01, 24.24], [6.88, 4.21, 21.67], [6.39, 6.0, 19.17], [4.17, 8.37, 29.25], [4.63, 6.54, 26.84], [4.18, 8.37, 24.24], [4.63, 6.56, 21.64], [4.2, 8.45, 19.18]], "largest_force_eV_per_A": 0.012}, "run_times": ["structure search with the learned potential PET-MAD and D3 (101 atoms): 85 s on 16 vCPUs (AMD EPYC).", "r²SCAN+rVV10 relaxation of a slab in our DFT code, 3 runs (36 to 101 atoms): 97 to 1,281 s each on 16 vCPUs (Intel Xeon).", "r²SCAN+rVV10 single point of a slab in our DFT code, 3 runs (36 to 101 atoms): 278 to 2,523 s each on 16 vCPUs (Intel Xeon)."]}